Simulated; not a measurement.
{"formula": "Bi(SO4)F", "space_group": "C2/m", "property": "infrared spectrum", "method": {"name": "r²SCAN, from the harmonic vibrations at Γ and the Born charges", "program": "dft", "known_error": "In our tests of r²SCAN on 200 measured infrared and Raman lines of 41 crystals, half of the frequencies were within 1.6% and nine in ten within 7%, soft ones worst, but no intensity was compared with a measurement."}, "notes": ["By symmetry, the optical modes are 13Ag + 8Bg, seen in Raman spectra alone; and 7Au + 11Bu, seen in infrared spectra alone.", "Only a few kinds of bond are examined in naming a mode's motion, so it may also stretch others.", "The lines are at their harmonic, transverse frequencies. Stability away from Γ wasn't calculated. Intensities are areas, averaged over directions and for a mole of the formula as it's written. A relative one has the largest as 100, and is null where symmetry forbids the line. Brackets give the direction of the field that is absorbed. Only the main shares of the kinetic energy are given.", "The values leave out spin–orbit coupling.", "The remaining notes are on the crystal's structure and ground state.", "With spin–orbit coupling a gap in r²SCAN is usually too narrow, so it needn't be nearer the real one than the gap without."], "caution": "Some of these results are doubtful; see the notes after them.", "values": {"infrared_active_lines": 18, "strongest_line_cm-1": 944, "its_intensity_km_per_mol": 1714, "total_intensity_km_per_mol": 6395, "highest_polar_longitudinal_frequency_cm-1": 1291, "lines": [{"frequency_cm-1": 54, "symmetry": "Bg", "relative_intensity": null, "raman_active": true, "kinetic_energy": "F 57%, O 42%"}, {"frequency_cm-1": 58, "symmetry": "Au (∥ b)", "relative_intensity": 0, "raman_active": false, "kinetic_energy": "O 84%", "motion": "turns SO₄ groups"}, {"frequency_cm-1": 63, "symmetry": "Ag", "relative_intensity": null, "raman_active": true, "kinetic_energy": "Bi 94%"}, {"frequency_cm-1": 64, "symmetry": "Bg", "relative_intensity": null, "raman_active": true, "kinetic_energy": "O 80%, S 18%", "motion": "shifts SO₄ groups"}, {"frequency_cm-1": 82, "symmetry": "Bg", "relative_intensity": null, "raman_active": true, "kinetic_energy": "Bi 87%"}, {"frequency_cm-1": 111, "symmetry": "Au (∥ b)", "relative_intensity": 12, "raman_active": false, "kinetic_energy": "O 64%, Bi 23%"}, {"frequency_cm-1": 112, "symmetry": "Bu (⊥ b)", "relative_intensity": 15, "raman_active": false, "kinetic_energy": "O 47%, Bi 33%, S 18%", "motion": "shifts SO₄ groups"}, {"frequency_cm-1": 120, "symmetry": "Bu (⊥ b)", "relative_intensity": 11, "raman_active": false, "kinetic_energy": "O 63%, Bi 22%", "motion": "shifts SO₄ groups"}, {"frequency_cm-1": 121, "symmetry": "Ag", "relative_intensity": null, "raman_active": true, "kinetic_energy": "O 40%, Bi 38%, S 19%", "motion": "shifts SO₄ groups"}, {"frequency_cm-1": 123, "symmetry": "Bg", "relative_intensity": null, "raman_active": true, "kinetic_energy": "O 59%, F 33%", "motion": "turns SO₄ groups"}, {"frequency_cm-1": 143, "symmetry": "Ag", "relative_intensity": null, "raman_active": true, "kinetic_energy": "O 62%, Bi 26%"}, {"frequency_cm-1": 151, "symmetry": "Ag", "relative_intensity": null, "raman_active": true, "kinetic_energy": "O 48%, Bi 35%"}, {"frequency_cm-1": 154, "symmetry": "Au (∥ b)", "relative_intensity": 13, "raman_active": false, "kinetic_energy": "F 47%, O 41%"}, {"frequency_cm-1": 163, "symmetry": "Ag", "relative_intensity": null, "raman_active": true, "kinetic_energy": "O 78%, S 17%"}, {"frequency_cm-1": 175, "symmetry": "Bu (⊥ b)", "relative_intensity": 5, "raman_active": false, "kinetic_energy": "O 90%", "motion": "turns SO₄ groups"}, {"frequency_cm-1": 178, "symmetry": "Au (∥ b)", "relative_intensity": 4, "raman_active": false, "kinetic_energy": "O 64%, F 33%", "motion": "turns SO₄ groups"}, {"frequency_cm-1": 227, "symmetry": "Bg", "relative_intensity": null, "raman_active": true, "kinetic_energy": "O 81%", "motion": "turns SO₄ groups"}, {"frequency_cm-1": 283, "symmetry": "Bu (⊥ b)", "relative_intensity": 10, "raman_active": false, "kinetic_energy": "F 90%", "motion": "stretches Bi–F"}, {"frequency_cm-1": 312, "symmetry": "Ag", "relative_intensity": null, "raman_active": true, "kinetic_energy": "F 94%", "motion": "stretches Bi–F"}, {"frequency_cm-1": 355, "symmetry": "Bu (⊥ b)", "relative_intensity": 19, "raman_active": false, "kinetic_energy": "F 86%", "motion": "stretches Bi–F"}, {"frequency_cm-1": 397, "symmetry": "Bg", "relative_intensity": null, "raman_active": true, "kinetic_energy": "O 100%", "motion": "bends SO₄ groups"}, {"frequency_cm-1": 403, "symmetry": "Au (∥ b)", "relative_intensity": 0, "raman_active": false, "kinetic_energy": "O 99%", "motion": "bends SO₄ groups"}, {"frequency_cm-1": 403, "symmetry": "Ag", "relative_intensity": null, "raman_active": true, "kinetic_energy": "F 97%", "motion": "stretches Bi–F"}, {"frequency_cm-1": 457, "symmetry": "Ag", "relative_intensity": null, "raman_active": true, "kinetic_energy": "O 99%", "motion": "bends SO₄ groups"}, {"frequency_cm-1": 467, "symmetry": "Bu (⊥ b)", "relative_intensity": 0, "raman_active": false, "kinetic_energy": "O 92%", "motion": "bends SO₄ groups"}, {"frequency_cm-1": 578, "symmetry": "Bu (⊥ b)", "relative_intensity": 3, "raman_active": false, "kinetic_energy": "O 73%, S 26%", "motion": "bends SO₄ groups"}, {"frequency_cm-1": 579, "symmetry": "Au (∥ b)", "relative_intensity": 0, "raman_active": false, "kinetic_energy": "O 76%, S 24%", "motion": "bends SO₄ groups"}, {"frequency_cm-1": 584, "symmetry": "Bg", "relative_intensity": null, "raman_active": true, "kinetic_energy": "O 77%, S 23%", "motion": "bends SO₄ groups"}, {"frequency_cm-1": 592, "symmetry": "Ag", "relative_intensity": null, "raman_active": true, "kinetic_energy": "O 76%, S 23%", "motion": "bends SO₄ groups"}, {"frequency_cm-1": 627, "symmetry": "Bu (⊥ b)", "relative_intensity": 8, "raman_active": false, "kinetic_energy": "O 71%, S 28%", "motion": "bends SO₄ groups"}, {"frequency_cm-1": 632, "symmetry": "Ag", "relative_intensity": null, "raman_active": true, "kinetic_energy": "O 74%, S 26%", "motion": "bends SO₄ groups"}, {"frequency_cm-1": 944, "symmetry": "Au (∥ b)", "relative_intensity": 100, "raman_active": false, "kinetic_energy": "O 52%, S 48%", "motion": "stretches S–O antisymmetrically"}, {"frequency_cm-1": 944, "symmetry": "Bg", "relative_intensity": null, "raman_active": true, "kinetic_energy": "O 52%, S 47%", "motion": "stretches S–O antisymmetrically"}, {"frequency_cm-1": 981, "symmetry": "Bu (⊥ b)", "relative_intensity": 15, "raman_active": false, "kinetic_energy": "O 91%", "motion": "stretches S–O"}, {"frequency_cm-1": 999, "symmetry": "Ag", "relative_intensity": null, "raman_active": true, "kinetic_energy": "O 94%", "motion": "stretches S–O"}, {"frequency_cm-1": 1097, "symmetry": "Bu (⊥ b)", "relative_intensity": 87, "raman_active": false, "kinetic_energy": "O 64%, S 36%", "motion": "stretches S–O antisymmetrically"}, {"frequency_cm-1": 1102, "symmetry": "Ag", "relative_intensity": null, "raman_active": true, "kinetic_energy": "O 61%, S 39%", "motion": "stretches S–O antisymmetrically"}, {"frequency_cm-1": 1206, "symmetry": "Bu (⊥ b)", "relative_intensity": 71, "raman_active": false, "kinetic_energy": "O 58%, S 42%", "motion": "stretches S–O antisymmetrically"}, {"frequency_cm-1": 1210, "symmetry": "Ag", "relative_intensity": null, "raman_active": true, "kinetic_energy": "O 56%, S 43%", "motion": "stretches S–O antisymmetrically"}]}, "structure": {"cell": {"a": 9.209, "b": 7.071, "c": 6.586, "beta": 106.52}, "sites": [["Bi", "4i", 0.2072, 0, 0.1424], ["S", "4i", 0.3479, 0, 0.7253], ["O", "4i", 0.2408, 0, 0.5124], ["O", "4i", 0.4957, 0, 0.2784], ["O", "8j", 0.1849, 0.3339, 0.1517], ["F", "4i", 0.0233, 0, 0.8226]], "relaxed_in": "r²SCAN", "starting_structure": "a calculated one from the Alexandria database"}, "ground_state": {"method": "r²SCAN", "program": "dft", "energy_above_hull_meV_per_atom": 12, "magnetic_order": "none"}, "notes_on_the_results": {"notes": ["The second strongest line, at 1097 cm⁻¹, is 87% as strong as the strongest, so a small error could make them change places.", "The Born charges, as means over directions and each element's atoms, are 4.84 for Bi, 4.33 for S, −1.95 for O and −1.38 for F. A line's dipole needn't follow from the mean Born charges, since their principal values run from −3.81 to −0.79 for O and from −2.63 to −0.56 for F.", "The remaining notes are on the crystal's structure and ground state.", "Another structure of this formula, one built by analogy with a form of YSO₄F, in space group Pnma, lies 9 meV per atom below the crystal.", "Without spin–orbit coupling, a wide gap in r²SCAN of an oxide of Bi is typically within about 10% of the measured edge of absorption."]}, "run_times": {"this_property": ["r²SCAN DFPT Γ-point phonons, permittivity and Born charges with their ground state (14 atoms, 48 k-points, further k-points of its own for the field's response): 33 s on 16 vCPUs (AMD EPYC)."]}}